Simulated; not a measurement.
{"formula": "Sr4O(SeO3)Se2", "space_group": "Pm", "property": "point defect", "of": {"defect": "F on O's site", "site": ["O", "1b", 0.6701, 0.5, 0.332]}, "method": {"name": "HSE06 supercell at one k-point, with the atoms held where r²SCAN left them after a search in PBEsol, and corrected for its size", "program": "VASP 6.6.1, with our DFT code for the band gap and the permittivities, and pydefect 0.10.1 for the correction"}, "notes": ["Only the nearest neighbours are listed, so longer bonds may be left out.", "The remaining notes are on the crystal's structure and ground state.", "The gap in r²SCAN is typically 20 to 30% too narrow, by our tests."], "caution": "Some of these results are doubtful; see the notes after them.", "values": {"host_band_gap_eV": 3.35, "stable_charges": [1, 0], "further_charges_may_be_stable": true, "transition_levels": [{"charges": "+1/0", "above_valence_band_eV": null, "below_conduction_band_eV": null}]}, "structure": {"cell": {"a": 4.202, "b": 9.215, "c": 6.625, "beta": 108.35}, "sites": [["Sr", "1a", 0, 0, 0], ["Sr", "1b", 0.0506, 0.5, 0.0975], ["Sr", "2c", 0.7482, 0.2758, 0.4988], ["O", "1a", 0.8819, 0, 0.5886], ["O", "1b", 0.6701, 0.5, 0.332], ["O", "2c", 0.1809, 0.1422, 0.3557], ["Se", "1a", 0.2561, 0, 0.5379], ["Se", "2c", 0.4516, 0.2586, 0.8931]], "relaxed_in": "r²SCAN", "starting_structure": "a calculated one from the Alexandria database"}, "ground_state": {"method": "r²SCAN", "program": "our DFT code", "energy_above_hull_meV_per_atom": 116, "magnetic_order": "none"}, "notes_on_the_results": {"notes": ["Charges from +1 to −1 were calculated, in a supercell of 55 atoms whose images lie 11.3 Å apart. There, at one mean-value k-point, away from Γ, VASP relaxed 13 defect structures with PBEsol, and then, with r²SCAN, the best at each charge that the defect held. A relaxation stops, often at its first step in the second functional, once it is predicted to gain under 4 meV more in the first or 8 meV in the second, and that gain is counted. One that runs out of steps may have up to 50 meV left. The size correction (after Kumagai and Oba) uses a static permittivity of 11.5 to 14.8 by axis. Of three sites it is on the one that is lowest at a charge of +1, by 0.96 and 1.93 eV in PBEsol. Its other charges were started only there, and on another site its levels may differ.", "VASP then ran HSE06 on two of the defect's structures and on the perfect cell, with the atoms held. Those are the states that were stable in r²SCAN or might become so, and the hybrid hasn't tested any other charge. The valence-band top is the perfect cell's highest level, moved by r²SCAN's step from its k-point to the true top, and the gap of 3.4 eV is HSE06's by our DFT code.", "As the Fermi level rises through the gap, the defect's charge goes from +1 to 0. (+1/0) isn't settled: at a charge of 0, the study in r²SCAN, with self-interaction taken out, traps its electron, and the hybrid binds it less than that study does, and by under 0.6 eV if at all, on a structure from that study. It isn't known whether the defect can turn negative.", "Counting from the valence-band top, the study from r²SCAN's energies, in the same gap, has (+1/0) at 2.03 eV. That study's energy at a charge of 0 isn't plain r²SCAN's, whose self-interaction tends to spread a carrier. The trapped electron's energy is taken from its orbital, as calculated in the same structure without that carrier. Not all of that study's levels are settled.", "At a charge of +1, it has 3 Sr at 2.38 to 2.48 Å, where O had 4 Sr at 2.32 to 2.58 Å (of which 1 Sr is now 3.96 Å away), and lies 0.9 Å off the site.", "With self-interaction taken out, the study in r²SCAN traps an electron 1.32 eV from the conduction-band bottom, at a charge of 0. Methods can differ by half an eV or more on such a carrier, even on one structure.", "These further numbers aren't settled. A state at a charge of 0 isn't counted, since a carrier is bound less than in r²SCAN with its self-interaction taken out. If it is counted, then by HSE06's own states, at +1 and 0, (+1/0) lies 0.58 eV below the conduction-band bottom.", "No starting structure put a second electron into the first one's distortion, so a state with two may lie lower than any here, which would deepen its level or add one.", "HSE06 often makes so wide a gap too narrow, by a few tenths of an eV or, in the widest, by over 2 eV, so levels may lie further from one edge or both than is given, and one just inside the true gap may be missed."], "on_the_method": {"known_error": "Twenty donors' levels were 0.13 eV from measured ones on average, but the eight deeper than 0.1 eV were 0.3 off and the worst 1.2."}}, "run_times": {"this_property": ["Our DFT code, r²SCAN single point (11 atoms, 40 k-points): 14 s on 4 vCPUs (AMD EPYC).", "Our DFT code, HSE06 single point with band energies (11 atoms, 40 k-points, bands at 4 k-points): 97 s on 16 vCPUs (AMD EPYC).", "Our DFT code, r²SCAN single point with band energies (11 atoms, 90 k-points, bands at 4 k-points): 19 s on 4 vCPUs (AMD EPYC).", "Our DFT code, r²SCAN DFPT Γ-point phonons, permittivity and Born charges with their ground state (11 atoms, 60 k-points, further k-points of its own for the field's response): 40 s on 16 vCPUs (AMD EPYC).", "pydefect, finite-size charge corrections, 24 runs: 2 s each on 4 vCPUs, summing to 48 s.", "Its runs, timed or not, include those on the perfect crystal, and the semilocal search for the defect's structures."]}}